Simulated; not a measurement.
{"formula": "ZnSc2GeO6", "space_group": "R3", "property": "relaxed structure and formation energy", "method": {"name": "r²SCAN", "program": "dft", "known_error": "On oxides and halides in our tests, it missed measured formation enthalpies by 0.07 eV per atom and volumes by 1% on average. Its competing phases and elements may have used any of our builds. Put on one zero, their energies agreed within 0.13 meV per atom in nine of ten, but about one magnetic run in fifty ended in another state."}, "notes": ["A learned potential took the relaxation's first steps, and DFT finished it. No distortion of lower symmetry was looked for, except any that an order of spins or orbitals brings, so the crystal may be unstable against one.", "The hull is built from a list of measured and predicted phases of these elements, in the same method. Most of those were relaxed by a learned potential and then loosely by DFT, which in a few left the potential's cell as it was.", "In our tests the cohesive energies of 22 transition metals missed by 0.4 eV per atom on average, and a compound carries its elements' errors in proportion.", "A label such as Sc1 counts that element's sites, in the structure's order.", "Our list of phases has no other structure of this formula, so none was compared.", "The gap in r²SCAN is typically 20 to 30% too narrow, by our tests."], "structure": {"cell": {"a": 5.185, "c": 13.893}, "sites": [["Zn", "3a", 0, 0, 0], ["Sc", "3a", 0, 0, 0.2218], ["Sc", "3a", 0, 0, 0.729], ["Ge", "3a", 0, 0, 0.5212], ["O", "9b", 0.0349, 0.3376, 0.1233], ["O", "9b", 0.0447, 0.6617, 0.2818]], "relaxed_in": "r²SCAN", "before_relaxation": {"source": "a calculated one from the Alexandria database", "space_group": "R3", "cell": {"a": 5.247, "c": 14.172}, "sites": [["Zn", "3a", 0, 0, 0], ["Sc", "3a", 0, 0, 0.2264], ["Sc", "3a", 0, 0, 0.7359], ["Ge", "3a", 0, 0, 0.5287], ["O", "9b", 0.0297, 0.3387, 0.1326], ["O", "9b", 0.048, 0.6687, 0.2904]]}}, "values": {"formation_energy_eV_per_atom": -2.762, "energy_above_hull_meV_per_atom": 63, "cohesive_energy_eV_per_atom": 5.81, "band_gap_eV": 4.13, "gap_is_direct": false, "least_direct_gap_eV": 4.18, "density_g_per_cm3": 4.99, "volume_Å3_per_atom": 10.78, "magnetic_order": "none", "dimensions_of_bonding": 3, "is_polar": true, "nearest_neighbours_Å": {"Ge–O": 1.86, "Zn–O": 1.98, "Sc–O": 2.06}, "neighbours": {"Zn": "6 O (3 at 1.98 and 3 at 2.39 Å) [ZnO₆ octahedron, uneven bonds, angles 74 to 108°]", "Sc1": "6 O (3 at 2.06 and 3 at 2.16 Å) [ScO₆ octahedron, angles 78 to 105°]", "Sc2": "6 O (3 at 2.08 and 3 at 2.17 Å) [ScO₆ octahedron, angles 73 to 105°]", "Ge": "6 O (3 at 1.86 and 3 at 1.98 Å) [GeO₆ octahedron, angles 81 to 99°]", "O1": "1 Ge at 1.86 Å, 2 Sc at 2.08 and 2.16 Å and 1 Zn at 2.39 Å", "O2": "1 Ge at 1.98 Å, 1 Zn at 1.98 Å and 2 Sc at 2.06 and 2.17 Å"}, "shortest_distances_of_other_pairs_Å": {"Sc–Ge": 2.89, "Zn–Sc": 3.08, "Zn–Ge": 3.61, "Sc–Sc": 3.72}, "lowest_mixture_of_other_formulas": [{"formula": "Sc2GeO5", "space_group": "C2/c", "share_of_atoms": 0.4, "formation_energy_eV_per_atom": -3.118, "structure_is_from": "the Materials Project"}, {"formula": "Zn2GeO4", "space_group": "P4_122", "share_of_atoms": 0.35, "formation_energy_eV_per_atom": -1.753, "structure_is_from": "Alexandria"}, {"formula": "Sc2O3", "space_group": "Ia-3", "share_of_atoms": 0.25, "formation_energy_eV_per_atom": -3.857, "structure_is_from": "the Materials Project"}], "energy_above_that_mixture_meV_per_atom": 63}, "notes_on_the_results": {"notes": ["Through its 6 O, Zn shares a face with 1 Sc, edges with 3 Sc, and corners with 3 Sc and 6 Ge. Through its 6 O, Sc1 shares a face with 1 Zn, edges with 3 Ge, and corners with 3 Zn and 6 Sc (Sc–O–Sc 123 to 131°). Through its 6 O, Sc2 shares a face with 1 Ge, edges with 3 Zn, and corners with 6 Sc (Sc–O–Sc 123 to 131°) and 3 Ge. Through its 6 O, Ge shares a face with 1 Sc, edges with 3 Sc, and corners with 6 Zn and 3 Sc.", "The formation energy is relative to hcp Zn, hcp Sc (ferromagnetic in r²SCAN, unlike the real metal; the moments lower that metal by about 40 meV per Sc atom), diamond Ge and O₂ molecules.", "The Zn₂GeO₄ in the mixture lies 8 meV per atom below a measured form, which is in space group R-3 (COD 9014631).", "No moments survive from a start with parallel spins.", "The band gap is indirect, from a point near k = (0, 0, 0.35) to Γ. At their nearest, the two edges' k-points lie 0.16 Å⁻¹ apart. The least direct gap lies at Γ. Here k is in the reciprocal axes of the conventional cell."]}, "run_times": {"relaxation_and_ground_state": ["The learned potential PET-MAD, first guess at the structure, which DFT may not use (10 atoms): 12 s on 4 vCPUs (AMD EPYC).", "r²SCAN single point, 2 runs (10 atoms): 7 s (98 k-points, spin-polarised) and 13 s (7×7×7 k-mesh) on 4 vCPUs (AMD EPYC).", "r²SCAN relaxation (10 atoms, 98 k-points, 7 steps): 15 s on 4 vCPUs (AMD EPYC).", "r²SCAN single point with band energies, 2 runs (10 atoms, 98 k-points): 7 s (bands at 10 k-points) and 17 s (bands at 91 k-points) on 4 vCPUs (AMD EPYC).", "Together these used 4.7 vCPU-minutes."]}}